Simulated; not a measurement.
{"formula": "MnZrTaO6", "space_group": "P4_2nm", "property": "a calculation that gave no result", "of": {"calculation": "magnetocrystalline anisotropy", "settings": {"functional": "r2SCAN", "self-consistent": false}}, "method": {"name": "magnetocrystalline anisotropy, for the crystal as relaxed in r²SCAN+U (U = 1.7 eV on Mn)", "program": "dft"}, "notes": ["The remaining notes are on the crystal's structure and ground state.", "In our tests on oxides, the gap in r²SCAN with a U missed measured ones by 0.5 eV on average, and was about as often too wide as too narrow.", "r²SCAN+U can choose the wrong magnetic order, or give one to a crystal that really has none."], "structure": {"cell": {"a": 4.794, "c": 9.219}, "sites": [["Mn", "2a", 0, 0, 0], ["Zr", "2a", 0, 0, 0.3329], ["Ta", "2a", 0, 0, 0.6657], ["O", "4c", 0.1867, 0.1867, 0.8375], ["O", "4c", 0.19, 0.19, 0.5112], ["O", "4c", 0.1999, 0.1999, 0.1616]], "relaxed_in": "r²SCAN+U (U = 1.7 eV on Mn)", "starting_structure": "a calculated one from the Alexandria database"}, "ground_state": {"method": "r²SCAN+U", "program": "dft", "energy_above_hull_meV_per_atom": 46, "magnetic_order": "antiferromagnetic"}, "notes_on_the_results": {"notes": ["The anisotropy is not settled, since the spins' response to spin–orbit coupling comes out unstable. An unstable response may be the method's fault, or the calculated collinear order may be no minimum."]}, "run_times": {"this_calculation": ["r²SCAN single point with force-theorem magnetic anisotropy, stopped by an error, 3 runs (36 atoms, 45 k-points, spin-polarised): 3.0 to 4.8 min each on 16 vCPUs (AMD EPYC), summing to 11 min."]}}